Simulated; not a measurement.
{"series": "Core levels of the products of the adsorption of H2S on monoclinic HfO₂(-111)", "what_changes": "how the surface is ended", "about": "These values are gathered from the members' own records, and the series may have further members that aren't given here. A pair of members is compared in the methods that have both. The methods disagree on it if two put it in opposite orders, each by more than any stated margin, and it's otherwise too close to tell if one is within that margin. Signs are counted likewise. A percentage is null where the mean size is within the margin. Agreement between methods doesn't show that they're right.", "quantities": [{"quantity": "S 2p3/2 binding energy from the clean face's vacuum level, in eV", "methods_and_checks": ["Plane-wave PAW DFT in VASP 6.6.1, as the difference of total energies with and without a core hole, corrected on a surface for the hole's periodic images. Each functional takes the same structure, which r²SCAN+rVV10 in our DFT code relaxed, mostly from a learned potential's proposal. Each element's binding energies are tied to one measured line, so the functionals' agreement on their size shows little, and it's their changes between members that test them. The runs have a frozen core, and on our test molecules r²SCAN's 2p shifts of Al, Si, P and S were on average 6 to 7% larger than all-electron PySCF's, by up to 0.6 eV, and some metals' were off by as large a share or more. A small shift whose initial- and final-state parts nearly cancel can be off by a larger one. A member with unlike atoms of an element gives the sort that its note names. Unless the quantity names an element, that atom can be of another element from one member to the next, as the one that binds comes first. Outside metals each face has its own zero, its vacuum level, so a change of binding energy between faces includes that of their potentials, and spectra wouldn't show it as it stands. Members can differ in their site and coverage, and their own records have the known errors."], "members": [{"member": "bare monoclinic HfO₂(-111)", "note": "2p3/2 of S in SH, bonded to H, and to Hf of the surface; its sort is unchecked against measurements", "r²SCAN": 166.77, "HSE06": 166.78, "PBEsol": 166.85}, {"member": "hydroxylated monoclinic HfO₂(-111), with 2.3 terminal OH, 2.3 bridging OH and 2.3 H₂O per nm²", "note": "2p3/2 of S in SH, bonded to H, and to Hf of the surface; its sort is unchecked against measurements", "r²SCAN": 166.33, "HSE06": 166.34, "PBEsol": 166.4}], "agreement": {"margin": 0.1, "all methods": {"on_each_member's_sign": {"agree": 2, "disagree": 0}, "on_each_pair's_order": {"agree": 1, "disagree": 0}}, "HSE06 against r²SCAN": {"on_each_member's_sign": {"agree": 2, "disagree": 0}, "on_each_pair's_order": {"agree": 1, "disagree": 0}, "mean_difference": 0.01, "mean_absolute_difference_as_percent_of_the_mean_size": 0.0, "mean_absolute_difference_in_changes_between_members_as_percent_of_their_mean_size": 0.0}, "PBEsol against r²SCAN": {"on_each_member's_sign": {"agree": 2, "disagree": 0}, "on_each_pair's_order": {"agree": 1, "disagree": 0}, "mean_difference": 0.075, "mean_absolute_difference_as_percent_of_the_mean_size": 0.0, "mean_absolute_difference_in_changes_between_members_as_percent_of_their_mean_size": 2.3}}}, {"quantity": "shift from free H2S's S bonded to 2 H, in eV", "methods_and_checks": ["Plane-wave PAW DFT in VASP 6.6.1, as the difference of total energies with and without a core hole, corrected on a surface for the hole's periodic images. Each functional takes the same structure, which r²SCAN+rVV10 in our DFT code relaxed, mostly from a learned potential's proposal. Each element's binding energies are tied to one measured line, so the functionals' agreement on their size shows little, and it's their changes between members that test them. The runs have a frozen core, and on our test molecules r²SCAN's 2p shifts of Al, Si, P and S were on average 6 to 7% larger than all-electron PySCF's, by up to 0.6 eV, and some metals' were off by as large a share or more. A small shift whose initial- and final-state parts nearly cancel can be off by a larger one. A member with unlike atoms of an element gives the sort that its note names. Unless the quantity names an element, that atom can be of another element from one member to the next, as the one that binds comes first. Outside metals each face has its own zero, its vacuum level, so a change of binding energy between faces includes that of their potentials, and spectra wouldn't show it as it stands. Members can differ in their site and coverage, and their own records have the known errors."], "members": [{"member": "bare monoclinic HfO₂(-111)", "note": "2p3/2 of S in SH, bonded to H, and to Hf of the surface; counted from free H2S's S bonded to 2 H; its sort is unchecked against measurements", "r²SCAN": -3.43, "HSE06": -3.42, "PBEsol": -3.35}, {"member": "hydroxylated monoclinic HfO₂(-111), with 2.3 terminal OH, 2.3 bridging OH and 2.3 H₂O per nm²", "note": "2p3/2 of S in SH, bonded to H, and to Hf of the surface; counted from free H2S's S bonded to 2 H; its sort is unchecked against measurements", "r²SCAN": -3.87, "HSE06": -3.86, "PBEsol": -3.8}], "agreement": {"margin": 0.1, "all methods": {"on_each_member's_sign": {"agree": 2, "disagree": 0}, "on_each_pair's_order": {"agree": 1, "disagree": 0}}, "HSE06 against r²SCAN": {"on_each_member's_sign": {"agree": 2, "disagree": 0}, "on_each_pair's_order": {"agree": 1, "disagree": 0}, "mean_difference": 0.01, "mean_absolute_difference_as_percent_of_the_mean_size": 0.3, "mean_absolute_difference_in_changes_between_members_as_percent_of_their_mean_size": 0.0}, "PBEsol against r²SCAN": {"on_each_member's_sign": {"agree": 2, "disagree": 0}, "on_each_pair's_order": {"agree": 1, "disagree": 0}, "mean_difference": 0.075, "mean_absolute_difference_as_percent_of_the_mean_size": 2.1, "mean_absolute_difference_in_changes_between_members_as_percent_of_their_mean_size": 2.3}}}, {"quantity": "shift from the substrate's own line, of a surface atom that the species has changed, in eV", "methods_and_checks": ["Plane-wave PAW DFT in VASP 6.6.1, as the difference of total energies with and without a core hole, corrected on a surface for the hole's periodic images. Each functional takes the same structure, which r²SCAN+rVV10 in our DFT code relaxed, mostly from a learned potential's proposal. Each element's binding energies are tied to one measured line, so the functionals' agreement on their size shows little, and it's their changes between members that test them. The runs have a frozen core, and on our test molecules r²SCAN's 2p shifts of Al, Si, P and S were on average 6 to 7% larger than all-electron PySCF's, by up to 0.6 eV, and some metals' were off by as large a share or more. A small shift whose initial- and final-state parts nearly cancel can be off by a larger one. A member with unlike atoms of an element gives the sort that its note names. Unless the quantity names an element, that atom can be of another element from one member to the next, as the one that binds comes first. Outside metals each face has its own zero, its vacuum level, so a change of binding energy between faces includes that of their potentials, and spectra wouldn't show it as it stands. Members can differ in their site and coverage, and their own records have the known errors."], "members": [{"member": "bare monoclinic HfO₂(-111)", "note": "4f7/2 of surface Hf bonded to 6 O, and to S of the species; its sort is unchecked against measurements", "r²SCAN": -0.11, "HSE06": -0.11, "PBEsol": -0.1}, {"member": "hydroxylated monoclinic HfO₂(-111), with 2.3 terminal OH, 2.3 bridging OH and 2.3 H₂O per nm²", "note": "4f7/2 of surface Hf bonded to 6 O, and to S of the species; its sort is unchecked against measurements", "r²SCAN": 0.15, "HSE06": 0.17, "PBEsol": 0.14}], "agreement": {"margin": 0.1, "all methods": {"on_each_member's_sign": {"agree": 1, "disagree": 0, "too_close_to_tell": 1}, "on_each_pair's_order": {"agree": 1, "disagree": 0}}, "HSE06 against r²SCAN": {"on_each_member's_sign": {"agree": 2, "disagree": 0}, "on_each_pair's_order": {"agree": 1, "disagree": 0}, "mean_difference": 0.01, "mean_absolute_difference_as_percent_of_the_mean_size": 7.7, "mean_absolute_difference_in_changes_between_members_as_percent_of_their_mean_size": 7.7}, "PBEsol against r²SCAN": {"on_each_member's_sign": {"agree": 1, "disagree": 0, "too_close_to_tell": 1}, "on_each_pair's_order": {"agree": 1, "disagree": 0}, "mean_difference": 0.0, "mean_absolute_difference_as_percent_of_the_mean_size": 7.7, "mean_absolute_difference_in_changes_between_members_as_percent_of_their_mean_size": 7.7}}}]}